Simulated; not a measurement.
{"formula": "ZnInPS", "space_group": "R3m", "property": "Pockels effect", "method": {"name": "r²SCAN perturbation theory for χ⁽²⁾, the Raman tensors, the Born charges and the vibrations at Γ, in a clamped cell at 0 K and at low optical frequency", "program": "The DFT code, with our own scripts for combining those by Veithen, Gonze and Ghosez's formula", "known_error": "In our tests on three crystals whose gaps in r²SCAN are under 1.5 eV, CdSe's r was 0.9 times the measured one, GaAs's 1.4 times, and CuCl's had the wrong sign."}, "notes": ["r is in Voigt's notation, with x along a and z along c. Symmetry gives the entries that aren't listed, and all change sign in the inverted crystal.", "Each largest value is over all polarisations of the light and directions of the field. The field's sense, which isn't given, is the one that makes r positive, and its parts' signs follow that.", "A field E changes the refractive index n by −n³rE/2.", "The remaining notes are on the crystal's structure and ground state.", "The gap in r²SCAN is typically 20 to 30% too narrow, by our tests."], "structure": {"cell": {"a": 4.033, "c": 19.538}, "sites": [["Zn", "3a", 0, 0, 0], ["In", "3a", 0, 0, 0.4977], ["P", "3a", 0, 0, 0.1196], ["S", "3a", 0, 0, 0.6279]], "relaxed_in": "r²SCAN", "starting_structure": "a calculated one from the Alexandria database"}, "values": {"largest_r_pm_per_V": 3.15, "largest_n3r_pm_per_V": 59.6, "largest_n3r_over_the_permittivity_along_the_field_pm_per_V": 5.79, "of_the_largest_r": {"light_polarised": "along c", "field": "along c", "electrons_part_pm_per_V": 3.67, "ions_part_pm_per_V": -0.53, "clamped_permittivity_along_the_field": 10.3, "vibrations_that_give_most": [{"frequency_cm-1": 275, "part_pm_per_V": -0.74, "kinetic_energy": "72% on S and 13% on In"}, {"frequency_cm-1": 345, "part_pm_per_V": 0.25, "kinetic_energy": "77% on P and 15% on S"}]}, "r_pm_per_V": {"r33": -3.15, "r22": 1.58, "r51": 1.01, "r13": 0.73}, "electrons_parts_pm_per_V": {"r33": -3.67, "r22": 1.37, "r51": 0.67, "r13": 0.65}, "ions_parts_pm_per_V": {"r33": 0.53, "r22": 0.21, "r51": 0.34, "r13": 0.09}, "refractive_indices_for_light_polarised": {"across c": 2.721, "along c": 2.665}}, "ground_state": {"method": "r²SCAN", "program": "dft", "energy_above_hull_meV_per_atom": 67, "magnetic_order": "none"}, "notes_on_the_results": {"notes": ["The electrons' response keeps r²SCAN's own gap, which is about 1.2 eV on its k-mesh, though a mesh can miss the band edges. The cell is clamped, as above its acoustic resonances, so the part that a piezoelectric strain adds is left out.", "The product n³r is largest for about the same light and field as r.", "The ratio of n³r to the clamped permittivity along the field is largest for about the same light and field as r."]}, "run_times": {"this_property": ["r²SCAN DFPT Raman tensors and χ⁽²⁾ with their ground state (4 atoms, 6×6×6 k-mesh, 12×12×12 k-mesh for the density and further k-points of its own for the field's response): 1.9 min on 16 vCPUs (AMD EPYC).", "r²SCAN DFPT Γ-point phonons, permittivity and Born charges with their ground state (4 atoms, 256 k-points, 864-point k-mesh for the density and further k-points of its own for the field's response): 21 s on 16 vCPUs (AMD EPYC).", "Together these used 36 vCPU-minutes."]}}